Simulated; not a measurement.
{"formula": "RbBa2Cl5", "space_group": "Immm", "property": "refractive index and optical absorption", "method": {"name": "r²SCAN+rVV10 by independent particles, moved to HSE06's gap, without excitons, local fields, phonons or spin–orbit coupling", "program": "dft", "known_error": "In our tests on 54 crystals with direct gaps over 1.2 eV, it missed the refractive index measured below the gap by 3% on average, while Abbe numbers were about a quarter too high, and absorption near the edge was often only half the measured."}, "notes": ["The onsets rest on HSE06's gap, which is too narrow in such halides, and leave out excitons, which lower a real edge and so take back part of that error. In our tests on five, that gap lay from 1.5 eV under the measured edge of absorption to 0.3 above it.", "The remaining notes are on the crystal's structure and ground state.", "The gap of a halide in r²SCAN+rVV10 is typically 25 to 35% too narrow, by our tests."], "structure": {"cell": {"a": 4.544, "b": 7.583, "c": 15.747}, "sites": [["Rb", "2a", 0, 0, 0], ["Ba", "4j", 0.5, 0, 0.3143], ["Cl", "2d", 0.5, 0, 0.5], ["Cl", "8l", 0, 0.2691, 0.3497]], "relaxed_in": "r²SCAN+rVV10", "starting_structure": "a guess, made by putting other elements into a known structure and scaling its cell"}, "values": {"refractive_index_at_long_wavelengths": 1.66, "electronic_permittivity": 2.75, "refractive_index_at_589_nm": 1.68, "refractive_index_at_589_nm_by_polarisation": {"along a": 1.67, "along b": 1.68, "along c": 1.69}, "birefringence_at_long_wavelengths": 0.023, "birefringence_at_589_nm": 0.025, "abbe_number": 45, "onset_of_direct_absorption_at_1_per_μm_eV": 6.04, "onset_above_band_gap_eV": 0.28, "onset_of_direct_absorption_at_10_per_μm_eV": 7.03, "direct_absorption_at_589_nm_per_μm": 0, "efficiency_of_an_ideal_solar_cell_0.5_μm_thick_by_direct_absorption_percent": 0.0}, "ground_state": {"method": "r²SCAN+rVV10", "program": "dft", "energy_above_hull_meV_per_atom": 93, "magnetic_order": "none"}, "notes_on_the_results": {"notes": ["Every transition is moved up by 0.80 eV, which makes the least direct gap 5.77 eV, as in HSE06. That is also its band gap.", "The transition across r²SCAN+rVV10's least direct gap, at Γ, is weak: its Kane energy 2|p|²/m is 0.38 eV, as a mean over polarisations (1.1 along a, 0.00 along b and 0.00 along c). The first transition at that point whose mean Kane energy is 1 eV or more lies 0.27 eV higher.", "Some polarisation reaches 1 per μm at 5.87 eV, and at 6.12 eV all of them do, a spread of 0.25 eV. By axis, it is first reached at 5.87 eV along a, 6.12 eV along b and 6.04 eV along c.", "Up to 13 eV, the mean ε₂, smoothed by 0.1 eV, has a peak of 5.0 at 9.3 eV."]}, "run_times": {"this_property": ["HSE06 single point with band energies (8 atoms, 32 k-points, bands at 3 k-points): 15 s on 16 vCPUs (Intel Xeon).", "r²SCAN+rVV10 single point with independent-particle optics (8 atoms, 60 k-points, 30-point k-mesh for the optics, 89 bands, k·p interpolation between the k-points): 44 s on 4 vCPUs (Intel Xeon).", "r²SCAN+rVV10 single point with independent-particle optics (8 atoms, 60 k-points, 1 k-point for the optics, 36 empty bands): 18 s on 4 vCPUs (AMD EPYC).", "Together these used 8.1 vCPU-minutes."]}}